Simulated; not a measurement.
{"property": "core-level binding energies and their shifts (XPS)", "surface": "dried amorphous SiO₂, with strained, exposed Si and 1.4 free OH per nm²", "species": "AlMe2(OiPr) (isopropoxodimethylaluminium), adsorbed whole. Its O is bonded to 1 Si of the surface; its Al is bonded to 1 O of the surface.", "structure_from": "r²SCAN+rVV10 in our DFT code relaxed it, after a search with a learned potential. It's the lowest structure found in which the adsorbate stays whole, but the search also met a lower product of a reaction.", "series": ["Core levels after adsorption of compounds of Al on dried amorphous SiO₂, with strained, exposed Si and 1.4 free OH per nm², changing the ligands", "Core levels after adsorption of AlMe2(OiPr) on amorphous SiO₂, changing how the surface is ended"], "slab": "The slab was cut from a glass that the learned potential PET-MAD-S 1.6 quenched from the melt, and that r²SCAN+rVV10 relaxed to zero stress. Its lower part is held, and the cut bonds there are capped with H or OH. That potential chose which silanols to condense, and annealed the top, and r²SCAN+rVV10 then chose among several forms. Here its cell has 59 O, 29 Si, 21 H, Al and 5 C in all, on 1.45 nm², which makes 0.69 of the added species per nm². This is one patch of 1.5 nm² of one glass, whose sites differ from each other and from other patches'. It has strained small rings, and hollows about 5 Å deep. Its two silanols are a vicinal pair, with no hydrogen bond. One top Si is strongly flattened, and may be unusually reactive. The clean face is metastable, as a rearranged form of a slab of 95 atoms lies about 2.4 eV lower in r²SCAN+rVV10.", "definition": "A binding energy is the energy that takes one electron out of that atom's core shell, with the other electrons relaxed and the nuclei held, as in the main line of an X-ray photoelectron spectrum (XPS). It counts from the clean face's vacuum level, with the substrate's own lines held where they are on the clean face, as spectra are aligned in practice. A measured spectrum counts from the sample's Fermi level, and so lies several eV lower, so it's the distances between the lines here, the substrate's included, that compare with one. A shift is this line less the other, so that a positive one is a higher binding energy. Its initial-state part is the change in the depth of the shell's Kohn–Sham level without a hole, and its final-state part is the rest, which is negative where the hole is better screened. Satellites, multiplets and vibrations are left out.", "method": "Plane-wave PAW DFT in VASP 6.6.1, in r²SCAN, HSE06 and PBEsol, all on that one structure, with a cutoff of 450 eV, real-space projectors, Gaussian smearing of 0.05 eV, the Γ point, and the Coulomb kernel cut off across the vacuum. The PAW files are O, Si_GW, H, Al_GW and C. Each energy is the difference of two self-consistent total energies, with and without the hole (ΔSCF). The hole is spherical and has no spin, and the rest of the core is frozen. The runs have no spin. The electron leaves the slab. Our own classical correction turns the thin slab, with a hole in every cell, into a thick solid with one hole. It treats the hole as a charge in a layered dielectric (after Komsa and Pasquarello, Phys. Rev. Lett. 110, 095505, 2013), whose permittivity is the slab's own answer to a field in r²SCAN. With a hole the bands' fillings are held, with few or no empty bands, so VASP's warnings of too few bands and of their order are expected. The energy is minimised until a step gains under 3 meV, or for at most 16 steps (twice, if those still gain over 30), in PBEsol from the ground state's orbitals, and then in each other functional from the last one's. That aims at the state which grows out of the ground state, though where the hole pulls an empty level down, electrons can drift into it. Charges are Bader's, from critic2, and count the hole's own. They're only a rough guide to a shift, since a hole makes its atom's basin swell, and the border between two atoms of one element moves easily. So a species' gain of Bader electrons overstates what the hole draws from the slab, most of all where its atom is bonded to the surface. A bond here is a distance within about 0.4 Å of the sum of two covalent radii.", "scale": "The calculation gives only differences, so each functional is made to match one measured line of each element, which no shift depends on: Al 2p3/2 at 72.7 eV from the Fermi level in aluminium (as given by Preobrajenski et al., 2021), with HSE06 made to match r²SCAN on AlCl3 gas instead; O 1s at 539.9 eV in H2O gas (as given by Ozaki et al., 2016); C 1s at 290.84 eV in CH4 gas (as given by Wang and Chong, 2025); Si 2p3/2 at 107.1 eV in SiH4 gas (our estimate from the 107.3 eV that Ozaki et al., 2016 give for Si 2p, which we take for the doublet's centre). ", "known_errors": "Our lab check was on OH, water and small molecules on oxides, half of them on TiO₂. r²SCAN missed 14 measured shifts between two lines of one element in one sample by 0.30 eV on average, or 11% of their mean size (HSE06 by 0.31 eV and PBEsol by 0.29 eV), and by 1.1 at most, and had the right sign in 14 of the 14 of 0.2 eV or more. It missed 4 distances between lines of unlike elements by 0.34 eV on average, or 0.16% (HSE06 by 0.26 eV and PBEsol by 0.53 eV), and by 0.5 at most. That met our own marks. It had no case like this one, with such a species on this sort of substrate, so these values' errors may be larger. The scale of Al is set in a metallic crystal, and carries over to other materials less well. On such scales r²SCAN's binding energies of gases were off from measurements by -0.1 to +0.1 eV for Sn, -1.2 to -0.3 eV for Ti, -1.1 to -0.3 eV for Cr, +0.3 to +0.4 eV for Fe and +0.2 to +0.9 eV for Co (at most 0.3%), and no other element was tested. A distance between such a line and another element's has that error too, and shifts between like compounds should be surer. On the molecules by which we chose the PAW files, r²SCAN's shifts differed on average from those of all-electron PySCF, whose whole core relaxes, by 0.15 eV for Al (6%; 6 molecules; 0.09 eV in the final-state part alone), 0.03 eV for O (2%; 8 molecules; 0.05 eV in the final-state part alone), 0.05 eV for C (1%; 10 molecules; 0.03 eV in the final-state part alone) and 0.18 eV for Si (7%; 6 molecules; 0.11 eV in the final-state part alone). In tests on a few insulators and semiconductors, a line moved by 0.03 eV on average and 0.16 at most with the holes twice as far apart, at the same coverage (21 holes, in PBEsol); by 0.03 eV on average and 0.10 at most with a thicker slab (9 holes, in PBEsol); by 0.01 eV on average and 0.08 at most with a finer k-mesh (15 holes, in PBEsol); by 0.03 eV on average and 0.13 at most with a cutoff of 600 eV and exact projectors (9 holes, in r²SCAN). Between our thin slabs of one compound, the distance of the substrate's own lines from each other varies by up to about 0.4 eV (0.7 in SrTiO₃). No shift of a surface species from a free molecule was checked against measurements, and such a one also has the error of the face's vacuum level. The lines are for this coverage, and include the field of the species in the other cells. In three PBEsol tests outside metals, a quarter of the coverage moved a line by 0.14 to 0.37 eV, or 14 to 27% of the species' change to the vacuum level. A line also depends on its structure: bonds 0.02 Å shorter moved one molecule's Hf 4f by 0.22 eV.", "substrate": {"about": "Its own lines are of a hole on one atom near the clean slab's middle, which is only 5 Å under its outermost atoms, moved by their initial-state shifts to the mean of that element's atoms there.", "binding_energy_eV": {"Si 2p3/2": {"r²SCAN": 108.81, "HSE06": 108.85, "PBEsol": 108.57}, "O 1s": {"r²SCAN": 538.17, "HSE06": 538.16, "PBEsol": 538.18}}, "standard_deviation_of_those_atoms'_levels_in_r²SCAN_eV": {"Si": 0.18, "O": 0.16}, "electronic_permittivity_in_the_slab's_middle_in_r²SCAN": 2.3, "change_of_the_vacuum_level_from_the_clean_face's_in_r²SCAN_eV": -0.76}, "lines": [{"line": "Al 2p3/2", "atom": "Al1", "which_is": "Al in AlMe2(OiPr), bonded to O and 2 C, and to O of the surface", "atoms_like_it_with_itself": 1, "bond_lengths_ang": {"O": [1.88], "C": [1.94, 1.95], "surface O": [1.93]}, "height_over_the_clean_face's_outermost_heavy_atom_ang": 0.3, "binding_energy_eV": {"r²SCAN": 79.82, "HSE06": 79.79, "PBEsol": 79.68}, "shifts": [{"from": "free AlMe2(OiPr)'s Al bonded to O and 2 C", "eV": {"r²SCAN": 0.38, "HSE06": 0.36, "PBEsol": 0.31}, "initial-state_part_in_r²SCAN_eV": 1.13, "final-state_part_in_r²SCAN_eV": -0.75}], "in_r²SCAN": {"bader_charge_without_and_with_the_hole_e": [2.35, 2.53], "species'_gain_of_bader_electrons_with_the_hole": 0.14, "correction_for_the_hole's_images_already_included_eV": 2.38}}, {"line": "O 1s", "atom": "O2", "which_is": "O in AlMe2(OiPr), bonded to C and Al, and to Si of the surface", "atoms_like_it_with_itself": 1, "bond_lengths_ang": {"C": [1.5], "Al": [1.88], "surface Si": [1.76]}, "height_over_the_clean_face's_outermost_heavy_atom_ang": 0.4, "binding_energy_eV": {"r²SCAN": 538.85, "HSE06": 538.85, "PBEsol": 538.89}, "shifts": [{"from": "the substrate's own line", "eV": {"r²SCAN": 0.68, "HSE06": 0.69, "PBEsol": 0.71}, "initial-state_part_in_r²SCAN_eV": 1.07, "final-state_part_in_r²SCAN_eV": -0.39}, {"from": "free AlMe2(OiPr)'s O bonded to C and Al", "eV": {"r²SCAN": 2.05, "HSE06": 2.1, "PBEsol": 1.97}, "initial-state_part_in_r²SCAN_eV": 2.83, "final-state_part_in_r²SCAN_eV": -0.78}], "in_r²SCAN": {"bader_charge_without_and_with_the_hole_e": [-1.43, -0.84], "species'_gain_of_bader_electrons_with_the_hole": 0.14, "correction_for_the_hole's_images_already_included_eV": 2.4}}, {"line": "C 1s", "atom": "C3", "which_is": "C in AlMe2(OiPr), bonded to 3 H and Al", "atoms_like_it_with_itself": 1, "bond_lengths_ang": {"H": [1.09, 1.09, 1.1], "Al": [1.94]}, "height_over_the_clean_face's_outermost_heavy_atom_ang": -1.2, "binding_energy_eV": {"r²SCAN": 288.8, "HSE06": 288.83, "PBEsol": 288.85}, "shifts": [{"from": "free AlMe2(OiPr)'s C bonded to 3 H and Al", "eV": {"r²SCAN": -0.74, "HSE06": -0.75, "PBEsol": -0.78}, "initial-state_part_in_r²SCAN_eV": 0.14, "final-state_part_in_r²SCAN_eV": -0.88}], "in_r²SCAN": {"bader_charge_without_and_with_the_hole_e": [-0.72, -1.38], "species'_gain_of_bader_electrons_with_the_hole": 0.07, "correction_for_the_hole's_images_already_included_eV": 2.27}}, {"line": "C 1s", "atom": "C4", "which_is": "C in AlMe2(OiPr), bonded to 3 H and Al", "atoms_like_it_with_itself": 1, "bond_lengths_ang": {"H": [1.09, 1.09, 1.1], "Al": [1.95]}, "height_over_the_clean_face's_outermost_heavy_atom_ang": 2.0, "binding_energy_eV": {"r²SCAN": 289.58, "HSE06": 289.62, "PBEsol": 289.64}, "shifts": [{"from": "free AlMe2(OiPr)'s C bonded to 3 H and Al (the one at 289.62 eV in r²SCAN, 1.95 Å from its heavy neighbour)", "eV": {"r²SCAN": -0.04, "HSE06": -0.03, "PBEsol": -0.07}, "initial-state_part_in_r²SCAN_eV": 0.57, "final-state_part_in_r²SCAN_eV": -0.61}], "in_r²SCAN": {"bader_charge_without_and_with_the_hole_e": [-0.61, -1.34], "species'_gain_of_bader_electrons_with_the_hole": 0.07, "correction_for_the_hole's_images_already_included_eV": 2.53}}, {"line": "C 1s", "atom": "C5", "which_is": "C in AlMe2(OiPr), bonded to H, O and 2 C", "atoms_like_it_with_itself": 1, "bond_lengths_ang": {"H": [1.09], "O": [1.5], "C": [1.51, 1.51]}, "height_over_the_clean_face's_outermost_heavy_atom_ang": 1.5, "binding_energy_eV": {"r²SCAN": 292.77, "HSE06": 292.87, "PBEsol": 292.73}, "shifts": [{"from": "free AlMe2(OiPr)'s C bonded to H, O and 2 C", "eV": {"r²SCAN": 0.87, "HSE06": 0.94, "PBEsol": 0.79}, "initial-state_part_in_r²SCAN_eV": 1.58, "final-state_part_in_r²SCAN_eV": -0.71}], "in_r²SCAN": {"bader_charge_without_and_with_the_hole_e": [0.38, -0.61], "species'_gain_of_bader_electrons_with_the_hole": 0.11, "correction_for_the_hole's_images_already_included_eV": 2.49}}, {"line": "C 1s", "atom": "C6", "which_is": "C in AlMe2(OiPr), bonded to 3 H and C", "atoms_like_it_with_itself": 2, "bond_lengths_ang": {"H": [1.09, 1.09, 1.09], "C": [1.51]}, "height_over_the_clean_face's_outermost_heavy_atom_ang": 1.7, "binding_energy_eV": {"r²SCAN": 290.89, "HSE06": 290.92, "PBEsol": 290.85}, "shifts": [{"from": "free AlMe2(OiPr)'s C bonded to 3 H and C", "eV": {"r²SCAN": 0.6, "HSE06": 0.62, "PBEsol": 0.53}, "initial-state_part_in_r²SCAN_eV": 1.24, "final-state_part_in_r²SCAN_eV": -0.64}], "in_r²SCAN": {"bader_charge_without_and_with_the_hole_e": [0.0, -1.14], "species'_gain_of_bader_electrons_with_the_hole": 0.08, "range_of_the_like_atoms'_initial-state_shifts_from_this_one_eV": [0.0, 0.05], "correction_for_the_hole's_images_already_included_eV": 2.51}}, {"line": "Si 2p3/2", "atom": "Si7", "which_is": "surface Si bonded to 4 O, and to O of the species", "atoms_like_it_with_itself": 1, "bond_lengths_ang": {"O": [1.68, 1.68, 1.77, 1.79], "species O": [1.76]}, "height_over_the_clean_face's_outermost_heavy_atom_ang": -1.0, "binding_energy_eV": {"r²SCAN": 109.04, "HSE06": 109.1, "PBEsol": 108.79}, "shifts": [{"from": "the substrate's own line", "eV": {"r²SCAN": 0.23, "HSE06": 0.25, "PBEsol": 0.22}, "initial-state_part_in_r²SCAN_eV": 0.47, "final-state_part_in_r²SCAN_eV": -0.24}], "in_r²SCAN": {"bader_charge_without_and_with_the_hole_e": [3.23, 3.37], "correction_for_the_hole's_images_already_included_eV": 2.26}}, {"line": "O 1s", "atom": "O8", "which_is": "surface O bonded to H and Si, and to Al of the species", "atoms_like_it_with_itself": 1, "bond_lengths_ang": {"H": [0.97], "Si": [1.71], "species Al": [1.93]}, "height_over_the_clean_face's_outermost_heavy_atom_ang": -0.4, "binding_energy_eV": {"r²SCAN": 540.34, "HSE06": 540.32, "PBEsol": 540.23}, "shifts": [{"from": "the substrate's own line", "eV": {"r²SCAN": 2.17, "HSE06": 2.16, "PBEsol": 2.06}, "initial-state_part_in_r²SCAN_eV": 1.76, "final-state_part_in_r²SCAN_eV": 0.41}], "in_r²SCAN": {"bader_charge_without_and_with_the_hole_e": [-1.51, -0.91], "correction_for_the_hole's_images_already_included_eV": 2.3}}], "agreement_of_the_functionals": {"shifts_whose_sign_they_agree_on": 8, "shifts_whose_sign_they_disagree_on": 0, "other_shifts_within_0.1_eV_of_zero_in_one_or_more": 1, "their_mean_span": "0.08 eV, or 9% of the shifts' mean size"}, "clean_face's_top_atoms'_binding_energies_in_r²SCAN_eV": ["O bonded to H and Si, 0.3 Å deep: 538.64", "Si bonded to 4 O, 1.1 Å deep: 109.34", "O bonded to 2 Si, 1.6 Å deep: 537.91"], "structure": {"about": "In Å, with z along the outward normal. The atoms with lines are numbered, and the rest of the species and the slab's nearest atoms follow.", "cell_ang": [[12.048, 0.0, 0.0], [-0.184, 12.041, 0.0], [0.0, 0.0, 24.0]], "atoms": ["Al1 0.00 0.00 0.00", "O2 0.90 -1.65 0.12", "C3 -1.29 -0.07 -1.44", "C4 -0.37 0.90 1.69", "C5 0.59 -2.57 1.25", "C6 -0.90 -2.73 1.39", "Si7 1.71 -2.38 -1.26", "O8 1.44 1.10 -0.64", "H -1.66 0.93 -1.69", "H -2.17 -0.67 -1.18", "H -0.89 -0.50 -2.37", "H -0.80 1.88 1.46", "H 0.52 1.09 2.29", "H -1.10 0.41 2.34", "C 1.30 -2.06 2.49", "H -1.11 -3.47 2.17", "H -1.33 -3.08 0.45", "H -1.38 -1.80 1.69", "H 1.03 -3.52 0.96", "H 2.36 -1.92 2.29", "H 0.87 -1.11 2.83", "H 1.19 -2.79 3.29", "H 1.23 2.04 -0.68", "O 1.25 -1.95 -2.82", "O 2.94 -3.44 -0.81", "Si 2.75 0.57 -1.60", "O 0.46 -3.63 -1.30", "O 2.81 -0.97 -1.25", "O 4.01 1.47 -1.11", "O 2.35 0.97 -3.11", "O -3.82 2.30 -2.44", "Si 3.49 -4.59 -1.88", "Si 1.80 -2.42 -4.24", "O -4.08 -0.37 -3.49", "Si 0.49 -5.11 -1.90", "O -1.66 2.10 -4.56", "O 4.33 -3.49 -2.78", "O 2.10 -5.53 -1.82", "O 2.15 -4.00 -4.17", "Si -4.58 1.18 -3.38", "O -0.74 -6.03 -1.28", "O 0.67 2.92 -3.63"]}, "run_times": ["the ground state of a slab in VASP, in PBEsol and then r²SCAN and then HSE06, with its answer to a field (115 atoms): 941 s on 16 vCPUs (AMD EPYC).", "a core hole of a slab in VASP, in PBEsol and then r²SCAN and then HSE06, 8 runs (115 atoms): 346 to 671 s each on 16 vCPUs (AMD EPYC, Intel Xeon)."]}